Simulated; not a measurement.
{"formula": "Mg2NbNi9", "space_group": "P4/mmm", "property": "magnetic moments under pressure", "method": {"name": "r²SCAN, from cells of slightly less and more volume with the shape and atoms relaxed, at 0 K", "program": "dft", "known_error": "In our tests of r²SCAN on three strongly magnetic metals, the net moment's fall with pressure was within 12% of the measured one in two of them, but three times too small in YFe₂, and in 29 crystals whose d ln m/d ln V was 1 or more, another meta-GGA found no magnetic order in half, and typically differed by a factor of two in the rest."}, "notes": ["The remaining notes are on the crystal's structure and ground state.", "r²SCAN can give a metal moments that are too large, or that the real one lacks, and can choose the wrong order."], "caution": "The crystal's structure or ground state is in some doubt; see the notes after the results.", "values": {"log_moment_slope_with_log_volume": 0.75, "hydrostatic_bulk_modulus_GPa": 171}, "structure": {"cell": {"a": 3.622, "c": 10.807}, "sites": [["Mg", "2g", 0, 0, 0.3346], ["Nb", "1a", 0, 0, 0], ["Ni", "1c", 0.5, 0.5, 0], ["Ni", "2e", 0, 0.5, 0.5], ["Ni", "2h", 0.5, 0.5, 0.3331], ["Ni", "4i", 0, 0.5, 0.1654]], "relaxed_in": "r²SCAN", "starting_structure": "a guess, made by putting other elements into a structure that a learned potential had relaxed, and scaling its cell"}, "ground_state": {"method": "r²SCAN", "program": "dft", "energy_above_hull_meV_per_atom": 39, "magnetic_order": "ferromagnetic", "kind_of_order_is_decided_in_this_method": false}, "notes_on_the_results": {"notes": ["With 2% less and more volume (steps of 0.02 in ln V), and the shape and atoms relaxed, in the same magnetic order, the pressure changes by +3.59 and −3.27 GPa, which is a bulk modulus of 171 GPa. Each 1% of volume changes a by 0.32% and c by 0.36%.", "The integral of the spin density's size, which is 0.29 μB per atom, changes by −1.51% when squeezed and by +1.50% when stretched, so d ln m/d ln V is 0.75. The net moment changes by −0.013 and +0.012 μB per formula unit.", "The remaining notes are on the crystal's structure and ground state.", "The magnetic order is undecided, since the lowest states are too close to rank with confidence."]}, "run_times": {"this_property": ["r²SCAN relaxation in a fixed cell, 5 runs (12 atoms, 588 k-points, spin-polarised): from 11 s (1 step) to 43 s (3 steps) on 16 vCPUs, summing to 2.5 min."]}}